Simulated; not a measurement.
{"formula": "BiFeTaO6", "space_group": "P4_2nm", "property": "relaxed structure and formation energy", "method": {"name": "r²SCAN+U (U = 2.5 eV on Fe)", "program": "dft", "known_error": "On oxides and halides with a U in our tests, it missed measured formation enthalpies by 0.03 eV per atom and volumes by 1% on average. Its competing phases and elements may have used one too. Put on one zero, their energies agreed within 0.13 meV per atom in nine of ten, but about one magnetic run in fifty ended in another state."}, "notes": ["A learned potential took the relaxation's first steps, and DFT finished it. No distortion of lower symmetry was looked for, except any that an order of spins or orbitals brings, so the crystal may be unstable against one.", "The values with spin–orbit coupling rest on a further run, with no atom moved and the spins started along c. All the others leave it out. In our tests on four compounds of Pb, formation energies lay 0.12 eV per atom below measured enthalpies on average without the coupling, and 0.03 below with it.", "The hull is built from a list of measured and predicted phases of these elements, in the same method. Most of those were relaxed by a learned potential and then loosely by DFT, which in a few left the potential's cell as it was.", "The energies of the metals with a U, and of O₂, F₂ and Cl₂, each have a shift that is fitted to measured formation enthalpies.", "A label such as O1 counts that element's sites, in the structure's order.", "Our list of phases has no other structure of this formula, so none was compared.", "r²SCAN+U can choose the wrong magnetic order, or give one to a crystal that really has none."], "caution": "Some of these results are doubtful; see the notes after them.", "structure": {"cell": {"a": 4.801, "c": 9.684}, "sites": [["Bi", "2a", 0, 0, 0], ["Fe", "2a", 0, 0, 0.3277], ["Ta", "2a", 0, 0, 0.6677], ["O", "4c", 0.1769, 0.1769, 0.4976], ["O", "4c", 0.203, 0.203, 0.8097], ["O", "4c", 0.2055, 0.2055, 0.1755]], "relaxed_in": "r²SCAN+U (U = 2.5 eV on Fe)", "before_relaxation": {"source": "a calculated one from the Alexandria database", "space_group": "P4_2nm", "cell": {"a": 4.861, "c": 9.766}, "sites": [["Bi", "2a", 0, 0, 0], ["Fe", "2a", 0, 0, 0.3276], ["Ta", "2a", 0, 0, 0.6681], ["O", "4c", 0.1752, 0.1752, 0.4975], ["O", "4c", 0.2033, 0.2033, 0.8089], ["O", "4c", 0.2062, 0.2062, 0.1762]]}}, "values": {"formation_energy_eV_per_atom": -2.05, "energy_above_hull_meV_per_atom": 107, "band_gap_eV": 0.0, "states_at_fermi_level_per_eV_per_atom": 0.06, "unenhanced_sommerfeld_coefficient_mJ_per_K2_per_mol_of_atoms": 0.15, "density_g_per_cm3": 8.06, "volume_Å3_per_atom": 12.4, "magnetic_order": "antiferromagnetic", "kind_of_order_is_decided_in_this_method": true, "net_moment_μB_per_formula_unit": 0.0, "formation_energy_with_spin_orbit_eV_per_atom": -1.992, "band_gap_with_spin_orbit_eV": 0.0, "states_at_fermi_level_with_spin_orbit_per_eV_per_atom": 0.07, "dimensions_of_bonding": 3, "is_polar": true, "nearest_neighbours_Å": {"Ta–O": 1.95, "Fe–O": 2.02, "Bi–O": 2.19}, "neighbours": {"Bi": "6 O (2 at 2.19, 2 at 2.20 and 2 at 2.30 Å) [BiO₆ octahedron, angles 74 to 104°]", "Fe": "6 O (2 at 2.02, 2 at 2.03 and 2 at 2.04 Å) [FeO₆ octahedron, angles 72 to 100°]", "Ta": "6 O (2 at 1.95, 2 at 2.00 and 2 at 2.04 Å) [TaO₆ octahedron, angles 72 to 99°]", "O1": "1 Fe at 2.04 Å, 1 Ta at 2.04 Å and 1 Bi at 2.19 Å", "O2": "1 Ta at 1.95 Å, 1 Fe at 2.02 Å (Ta–O–Fe 140°) and 1 Bi at 2.30 Å", "O3": "1 Ta at 2.00 Å, 1 Fe at 2.03 Å and 1 Bi at 2.20 Å"}, "shortest_distances_of_other_pairs_Å": {"Bi–Fe": 3.17, "Bi–Ta": 3.22, "Fe–Ta": 3.29}, "lowest_mixture_of_other_formulas": [{"formula": "BiTaO4", "space_group": "Pnna", "share_of_atoms": 0.667, "formation_energy_eV_per_atom": -2.525, "structure_is_from": "the Materials Project"}, {"formula": "Fe2O3", "space_group": "R-3c", "share_of_atoms": 0.278, "formation_energy_eV_per_atom": -1.703, "structure_is_from": "the Materials Project"}, {"formula": "O2", "share_of_atoms": 0.056}], "energy_above_that_mixture_meV_per_atom": 107}, "notes_on_the_results": {"notes": ["The states at the Fermi level are averaged over about 0.1 eV. Its bands overlap so little that this average may be what gives it most of them, so they and the Sommerfeld coefficient are only rough.", "Through its 6 O, Bi shares edges with 1 Fe and 1 Ta, and corners with 4 Fe and 4 Ta. Through its 6 O, Fe shares edges with 1 Bi and 1 Ta, and corners with 4 Bi and 4 Ta. Through its 6 O, Ta shares edges with 1 Bi and 1 Fe, and corners with 4 Bi and 4 Fe.", "The formation energy is relative to rhombohedral Bi, Fe's fitted energy, bcc Ta and O₂'s fitted energy.", "Occupations of the d shells' natural orbitals, out of 1 for each spin, with U = 2.5 eV on Fe: Fe, majority 1.00, 0.99 × 4 and minority 0.24 × 2, 0.09 × 3.", "The electrons with a U may settle in several states, and this is the lowest that a search found in this cell.", "It has no gap, as the valence and conduction bands overlap, by at least 0.05 eV.", "With spin–orbit coupling it has no gap, as the valence and conduction bands overlap by at least 0.08 eV. Without it there is none, as they overlap by at least 0.05 eV. The two overlaps come from different k-points, so a change in them needn't all be the coupling's.", "The crystal comes out as a metal with its U, which suits insulators: a U favours moments, and an order of charges or orbitals that would open a gap can be missed."]}, "run_times": {"relaxation_and_ground_state": ["The learned potential PET-OMat, first guess at the structure, which DFT may not use (18 atoms): 7 s on 4 vCPUs (Intel Xeon).", "r²SCAN+U single point, 8 runs: from 19 s (18 atoms, 128 k-points, light settings) to 29 s (18 atoms, 128 k-points, spin-polarised, light settings) on 4 vCPUs (AMD EPYC), summing to 3.1 min.", "r²SCAN+U single point, 10 runs (spin-polarised): from 15 s (18 atoms, 128 k-points, light settings) to 2.1 min (36 atoms, 192 k-points) on 16 vCPUs (AMD EPYC), summing to 6.7 min.", "r²SCAN+U search for the lowest filling of the orbitals, 2 runs (spin-polarised, light settings): 33 s (36 atoms, 6 k-points) and 43 s (18 atoms, 18 k-points) on 4 vCPUs (AMD EPYC).", "r²SCAN+U relaxation, 2 runs (spin-polarised): 36 s (18 atoms, 192 k-points, 6 steps) and 1.7 min (36 atoms, 90 k-points, 8 steps) on 16 vCPUs (AMD EPYC).", "r²SCAN+U single point with band energies, 3 runs (36 atoms, 192 k-points, spin-polarised): from 2.2 min (bands at 45 k-points) to 4.0 min (bands at 175 k-points) on 16 vCPUs (AMD EPYC), summing to 8.6 min.", "r²SCAN+U single point with density of states (36 atoms, 54 k-points, 432-point k-mesh for the density of states, spin-polarised): 4.1 min on 16 vCPUs (AMD EPYC).", "r²SCAN+U+SOC single point with density of states (36 atoms, 54 k-points, 432-point k-mesh for the density of states): 26 min on 16 vCPUs (AMD EPYC).", "r²SCAN+U+SOC single point with band energies (36 atoms, 54 k-points, bands at 15 k-points): 9.8 min on 16 vCPUs (AMD EPYC).", "Together these used 16 vCPU-hours."]}}